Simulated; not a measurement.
{"formula": "CaLaNiIr", "space_group": "Amm2", "property": "relaxed structure and formation energy", "method": {"name": "r²SCAN", "program": "our DFT code", "known_error": "On alloys and other crystals with few anions or none in our tests, it missed measured formation enthalpies by 0.05 eV per atom and volumes by 1.5% on average. Its competing phases and elements may have used any of our builds. Put on one zero, their energies agreed within 0.13 meV per atom in nine of ten, but about one magnetic run in fifty ended in another state."}, "notes": ["A learned potential took the relaxation's first steps, and DFT finished it. No distortion of lower symmetry was looked for, except any that an order of spins or orbitals brings, so the crystal may be unstable against one.", "The values with spin–orbit coupling rest on a further run, with no atom moved. All the others leave it out. In our tests on six compounds, our DFT code and VASP differed by 0.01 eV per atom on average in the coupling's effect on the formation energy.", "The hull is built from a list of measured and predicted phases of these elements, in the same method. Most of those were relaxed by a learned potential and then loosely by DFT, which in a few left the potential's cell as it was.", "In our tests the cohesive energies of 22 transition metals missed by 0.4 eV per atom on average, and a compound carries its elements' errors in proportion.", "The states at the Fermi level are averaged over about 0.1 eV.", "The formation energy is relative to fcc Ca, double hcp La, ferromagnetic fcc Ni and fcc Ir.", "Our list of phases has no other structure of this formula, so none was compared."], "structure": {"cell": {"a": 4.142, "b": 4.169, "c": 10.671}, "sites": [["Ca", "2a", 0, 0, 0], ["La", "2b", 0.5, 0, 0.2849], ["Ni", "2b", 0.5, 0, 0.5843], ["Ir", "2a", 0, 0, 0.7029]], "relaxed_in": "r²SCAN", "before_relaxation": {"source": "a calculated one from the Alexandria database", "space_group": "Amm2", "cell": {"a": 4.156, "b": 4.128, "c": 10.796}, "sites": [["Ca", "2a", 0, 0, 0], ["La", "2b", 0.5, 0, 0.2841], ["Ni", "2b", 0.5, 0, 0.5797], ["Ir", "2a", 0, 0, 0.7071]]}}, "values": {"formation_energy_eV_per_atom": -0.43, "energy_above_hull_meV_per_atom": 35, "cohesive_energy_eV_per_atom": 4.88, "band_gap_eV": 0.0, "states_at_fermi_level_per_eV_per_atom": 0.4, "unenhanced_sommerfeld_coefficient_mJ_per_K2_per_mol_of_atoms": 0.94, "density_g_per_cm3": 7.75, "volume_Å3_per_atom": 23.03, "magnetic_order": "none", "formation_energy_with_spin_orbit_eV_per_atom": -0.418, "band_gap_with_spin_orbit_eV": 0.0, "states_at_fermi_level_with_spin_orbit_per_eV_per_atom": 0.43, "dimensions_of_bonding": 3, "is_polar": true, "nearest_neighbours_Å": {"Ni–Ir": 2.43, "La–Ni": 2.99, "Ca–Ir": 3.01}, "neighbours": {"Ca": "3 Ir (2 at 3.01 and 1 at 3.17 Å), 4 Ni at 3.07 Å and 6 La (2 at 3.68 and 4 at 3.73 Å)", "La": "3 Ni (2 at 2.99 and 1 at 3.19 Å), 4 Ir at 3.07 Å and 6 Ca (2 at 3.68 and 4 at 3.73 Å)", "Ni": "2 Ir at 2.43 Å (117° apart), 3 La (2 at 2.99 and 1 at 3.19 Å) and 4 Ca at 3.07 Å", "Ir": "2 Ni at 2.43 Å (117° apart), 3 Ca (2 at 3.01 and 1 at 3.17 Å) and 4 La at 3.07 Å"}, "lowest_mixture_of_other_formulas": [{"formula": "LaIr", "space_group": "P6_3/mmc", "share_of_atoms": 0.321, "formation_energy_eV_per_atom": -0.8, "structure_is_from": "Alexandria"}, {"formula": "La2Ni7", "space_group": "P6_3/mmc", "share_of_atoms": 0.321, "formation_energy_eV_per_atom": -0.257, "structure_is_from": "the Materials Project"}, {"formula": "Ca3Ir", "space_group": "Pnma", "share_of_atoms": 0.286, "formation_energy_eV_per_atom": -0.327, "structure_is_from": "Alexandria"}, {"formula": "Ca2LaIr", "space_group": "Cmcm", "share_of_atoms": 0.071, "formation_energy_eV_per_atom": -0.44, "structure_is_from": "OQMD"}], "energy_above_that_mixture_meV_per_atom": 35}, "notes_on_the_results": {"notes": ["No lower state came from starting with parallel or opposed spins."]}, "run_times": {"relaxation_and_ground_state": ["The learned potential PET-OMat, first guess at the structure, which DFT may not use (4 atoms): 14 s on 4 vCPUs (Intel Xeon).", "Our DFT code, r²SCAN single point, 10 runs: from 9 s (4 atoms, 420 k-points, light settings) to 39 s (8 atoms, 210 k-points, spin-polarised, light settings) on 4 vCPUs (Intel Xeon), summing to 3.0 min.", "Our DFT code, r²SCAN single point, 2 runs (8 atoms, spin-polarised, light settings): 13 s (200 k-points) and 16 s (240 k-points) on 16 vCPUs (AMD EPYC).", "Our DFT code, r²SCAN relaxation (4 atoms, 400 k-points, 7 steps): 26 s on 4 vCPUs (Intel Xeon).", "Our DFT code, r²SCAN relaxation (4 atoms, 2,304 k-points, 6 steps): 31 s on 16 vCPUs (AMD EPYC).", "Our DFT code, r²SCAN single point with band energies (4 atoms, 480 k-points, bands at 369 k-points): 23 s on 4 vCPUs (Intel Xeon).", "Our DFT code, r²SCAN single point with density of states (4 atoms, 1,890 k-points): 18 s on 16 vCPUs (AMD EPYC).", "Our DFT code, r²SCAN+SOC single point with density of states (4 atoms, 1,890 k-points): 46 s on 16 vCPUs (AMD EPYC).", "Together these used 49 vCPU-minutes."]}}